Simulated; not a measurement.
{"formula": "CsKTeF6", "space_group": "P3", "property": "refractive index and optical absorption", "method": {"name": "r²SCAN by independent particles, moved to HSE06's gap, without excitons, local fields, phonons or spin–orbit coupling", "program": "dft", "known_error": "In our tests on 54 crystals with direct gaps over 1.2 eV, it missed the refractive index measured below the gap by 3% on average, while Abbe numbers were about a quarter too high, and absorption near the edge was often only half the measured."}, "notes": ["If p, d or f levels of Te form a band edge, spin–orbit coupling mixes them, which can shrink the spread between polarisations.", "The onsets rest on HSE06's gap, which is too narrow in such halides, and leave out excitons, which lower a real edge and so take back part of that error. In our tests on five, that gap lay from 1.5 eV under the measured edge of absorption to 0.3 above it.", "The remaining notes are on the crystal's structure and ground state.", "The gap of a halide in r²SCAN is typically 25 to 35% too narrow, by our tests.", "With spin–orbit coupling a gap in r²SCAN is usually too narrow, so it needn't be nearer the real one than the gap without."], "caution": "Some of these results are doubtful; see the notes after them.", "values": {"refractive_index_at_long_wavelengths": 1.53, "electronic_permittivity": 2.33, "refractive_index_at_589_nm": 1.54, "refractive_index_at_589_nm_by_polarisation": {"across c": 1.57, "along c": 1.49}, "birefringence_at_long_wavelengths": 0.069, "birefringence_at_589_nm": 0.075, "abbe_number": 45, "onset_of_direct_absorption_at_1_per_μm_eV": 6.32, "onset_above_band_gap_eV": 0.12, "onset_of_direct_absorption_at_10_per_μm_eV": 6.36, "direct_absorption_at_589_nm_per_μm": 0, "efficiency_of_an_ideal_solar_cell_0.5_μm_thick_by_direct_absorption_percent": 0.0}, "structure": {"cell": {"a": 6.729, "c": 4.592}, "sites": [["Cs", "1a", 0, 0, 0], ["K", "1b", "1/3", "2/3", 0.3734], ["Te", "1c", "2/3", "1/3", 0.4194], ["F", "3d", 0.3333, 0.043, 0.53], ["F", "3d", 0.4726, 0.3773, 0.138]], "relaxed_in": "r²SCAN", "starting_structure": "a calculated one from the Alexandria database"}, "ground_state": {"method": "r²SCAN", "program": "dft", "energy_above_hull_meV_per_atom": 32, "magnetic_order": "none"}, "notes_on_the_results": {"notes": ["Every transition is moved up by 0.94 eV, which makes the least direct gap 6.32 eV, as in HSE06. The band gap in HSE06 is 6.20 eV, and without phonons nothing is absorbed between the two.", "The transition across r²SCAN's least direct gap, at M, is allowed: its Kane energy 2|p|²/m is 1.80 eV, as a mean over polarisations (2.7 across c and 0.00 along c).", "Some polarisation reaches 1 per μm at 6.32 eV, and at 6.41 eV all of them do, a spread of 0.09 eV. By axis, it is first reached at 6.32 eV across c and 6.41 eV along c.", "Up to 13 eV, the mean ε₂, smoothed by 0.1 eV, has peaks of 3.9 at 7.1 eV, 1.2 at 8.8 eV, 2.8 at 9.8 eV and 2.0 at 12.2 eV.", "Spin–orbit coupling, which is left out, narrows the least direct gap by 0.13 eV, and may move the onsets by as much."]}, "run_times": {"this_property": ["HSE06 single point with band energies (9 atoms, 36 k-points, bands at 3 k-points): 25 s on 16 vCPUs (Intel Xeon).", "r²SCAN single point with independent-particle optics (9 atoms, 96 k-points, 74 bands, k·p interpolation between the k-points): 58 s on 4 vCPUs (Intel Xeon).", "r²SCAN single point with independent-particle optics (9 atoms, 96 k-points, 1 k-point for the optics, 21 empty bands): 26 s on 4 vCPUs (Intel Xeon).", "Together these used 12 vCPU-minutes."]}}